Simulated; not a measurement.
{"formula": "BaMgIn11", "space_group": "C2/m", "property": "surface energy and work function", "of": {"face": "(0 2 1)", "terminations": ["half a plane of In, with In at 0.88 Å and MgIn3 at 1.17 Å beneath it as cut", "half a plane of In, with BaIn4 at 1.54 Å beneath it as cut"]}, "method": {"name": "r²SCAN on a slab", "program": "dft", "known_error": "In our r²SCAN tests, work functions were 0.2 eV too low on average and up to 0.7 (37 faces of 16 crystals), and five elements' mean surface energies within 21% of measurement; compounds' are untested."}, "notes": ["The surface stress is rough: in our test on one face of a metal, it went from 0.8 to 1.9 N/m with the mesh and the thickness.", "The cut leaves half of one plane on each side, and a face that ends in a whole plane can have very different values.", "The slab's two sides differ, so its energy and stress are their means, and any pair of numbers is in the order of the terminations.", "The slab is bare and stoichiometric. A learned potential (PET-OMat) chose its cut and starting positions, from which r²SCAN relaxed it, with its middle held. A reconstruction may have been missed, and no other thickness was tried."], "caution": "Some of these results are doubtful; see the notes after them.", "structure": {"cell": {"a": 6.058, "b": 14.241, "c": 8.768, "beta": 108.4}, "sites": [["Ba", "2a", 0, 0, 0], ["Mg", "2d", 0, 0.5, 0.5], ["In", "2c", 0, 0, 0.5], ["In", "4e", 0.25, 0.25, 0], ["In", "8j", 0.1147, 0.3904, 0.2275], ["In", "8j", 0.1964, 0.1777, 0.3605]], "relaxed_in": "r²SCAN", "starting_structure": "a calculated one from the Alexandria database", "slab": {"atoms": 78, "thickness_A": 16.2, "surface_cell": {"a": 10.95, "b": 12.12, "gamma": 91.4}}}, "values": {"mean_surface_energy_J_per_m2": 0.4, "work_function_eV": [3.95, 3.62], "mean_tensile_surface_stress_averaged_over_directions_N_per_m": 0.9, "outer_atoms_move_out_from_slab_middle_A": [{"In": -0.17}, {"In": -0.35}]}, "ground_state": {"method": "r²SCAN", "program": "dft", "energy_above_hull_meV_per_atom": 53, "magnetic_order": "none"}, "notes_on_the_results": {"notes": ["The atoms of so soft a crystal can stay where the learned potential left them, with forces under the limit, so the outer atoms' moves are unsure.", "The cut breaks 21.9 In–In (3.11 to 3.72 Å), 9.8 Ba–In (3.85 to 4.38 Å) and 3.8 Mg–In (3.11 to 3.14 Å) bonds per nm², for the two new faces together.", "Another cut of this face gives 0.4 J/m², as the mean of its two sides."]}, "run_times": {"this_property": ["The learned potential PET-OMat, first guess at the structure, which DFT may not use (13 atoms): 9 s on 4 vCPUs (AMD EPYC).", "The learned potential PET-OMat, screening and relaxations of candidate slabs, 3 runs (at most 112 atoms): from 56 s (1 face) to 5.8 min (13 faces) on 16 vCPUs (AMD EPYC), summing to 7.8 min.", "r²SCAN relaxation in a fixed cell, 6 runs (cell with vacuum): from 62 s (26 atoms, 36 k-points, 6 steps) to 11 min (78 atoms, 12 k-points, 8 steps) on 16 vCPUs, summing to 24 min.", "r²SCAN single point, 12 runs: from 37 s (13 atoms, 648 k-points) to 6.0 min (78 atoms, 25 k-points, cell with vacuum) on 16 vCPUs, summing to 28 min.", "Together these used 16 vCPU-hours.", "These runs were for 6 cuts of its faces together."]}}